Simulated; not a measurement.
{"formula": "Tl2PtI4Br2", "space_group": "C2/m", "property": "refractive index and optical absorption", "method": {"name": "r²SCAN+rVV10 by independent particles, moved to HSE06's gap, without excitons, local fields, phonons or spin–orbit coupling", "program": "dft", "known_error": "In our tests on 54 crystals with direct gaps over 1.2 eV, it missed the refractive index measured below the gap by 3% on average, while Abbe numbers were about a quarter too high, and absorption near the edge was often only half the measured."}, "notes": ["If p, d or f levels of Tl, Pt and I form a band edge, spin–orbit coupling mixes them, which can brighten a weak or forbidden transition, though not one that parity forbids, and can shrink the spread between polarisations.", "The onsets share the error of HSE06's gap. In our tests on nine compounds of Pd, Pt or Ir without moments, none an oxide, fluoride or chloride, HSE06 missed the measured gap by 0.3 eV on average, either way.", "In our tests on five halides of Tl or Pb, HSE06's gap with the coupling was 0.4 to 1.0 eV narrower than the measured one.", "Coordinates of k are in the reciprocal axes of the conventional cell."], "caution": "Some of these results are doubtful; see the notes after them.", "values": {"refractive_index_at_long_wavelengths": 2.64, "electronic_permittivity": 6.96, "refractive_index_at_589_nm": 3.28, "refractive_index_at_589_nm_by_polarisation": {"nearly perpendicular to the bc plane": 2.99, "at 4° from c": 3.39, "along b": 3.45}, "birefringence_at_long_wavelengths": 0.184, "birefringence_at_589_nm": 0.461, "abbe_number": null, "onset_of_direct_absorption_at_1_per_μm_eV": 1.8, "onset_above_band_gap_eV": 0.55, "onset_of_direct_absorption_at_10_per_μm_eV": 2.19, "direct_absorption_at_589_nm_per_μm": 8.2, "efficiency_of_an_ideal_solar_cell_0.5_μm_thick_by_direct_absorption_percent": 17.2}, "structure": {"cell": {"a": 12.564, "b": 7.727, "c": 7.955, "beta": 128.16}, "sites": [["Tl", "4i", 0.2494, 0, 0.7154], ["Pt", "2a", 0, 0, 0], ["I", "8j", 0.0309, 0.2434, 0.7937], ["Br", "4i", 0.2483, 0, 0.2939]], "relaxed_in": "r²SCAN+rVV10", "starting_structure": "a calculated one from the Alexandria database"}, "ground_state": {"method": "r²SCAN+rVV10", "program": "dft", "energy_above_hull_meV_per_atom": 6, "magnetic_order": "none"}, "notes_on_the_results": {"notes": ["Every transition is moved up by 0.59 eV, which makes the least direct gap 1.32 eV, as in HSE06. The band gap in HSE06 is 1.25 eV, and without phonons nothing is absorbed between the two.", "The transition across r²SCAN+rVV10's least direct gap, at the zone-boundary point k = (1, 0, 0), is forbidden or nearly so: its Kane energy 2|p|²/m is under 0.01 eV. The first transition at that point whose mean Kane energy is 1 eV or more lies 2.71 eV higher.", "Direct absorption that is under 1 per μm, but can still matter in a thick piece, begins at the least direct gap of 1.32 eV.", "Some polarisation reaches 1 per μm at 1.75 eV, and at 1.92 eV all of them do, a spread of 0.17 eV. The first polarisation lies along b and the last at 57° from c, 90° apart.", "Up to 8 eV, the mean ε₂, smoothed by 0.1 eV, has peaks of 7.1 at 2.8 eV and 10 at 5.0 eV.", "Light of 589 nm lies above the direct gap, so the index there is the real part of a complex one, which we haven't tested and which can change fast with the wavelength. The mean index rises by 0.0417 from 656 to 486 nm, for an Abbe number of 54.7, which doesn't count, since the crystal absorbs at or near those wavelengths.", "Sunlight (AM1.5G) offers 37.5 mA/cm² above the band gap of 1.25 eV, of which a film 500 nm thick on a mirror, with no reflection at its front, absorbs 19.9 by direct transitions. With only the radiative loss of a perfect absorber with that gap, a film's efficiency would be 17.2%.", "The remaining notes are on the crystal's structure and ground state.", "In our tests on compounds of Rh, Ir, Pd, Pt or Au with oxygen or a halogen, so narrow a gap in r²SCAN+rVV10 was typically 45 to 65% narrower than HSE06's, which may itself be too wide."]}, "run_times": {"this_property": ["HSE06 single point with band energies (9 atoms, 60 k-points, bands at 5 k-points): 19 s on 16 vCPUs (AMD EPYC).", "r²SCAN+rVV10 single point with independent-particle optics (9 atoms, 5×5×5 k-mesh, 121 bands, k·p interpolation between the k-points): 3.3 min on 4 vCPUs (Intel Xeon).", "r²SCAN+rVV10 single point with independent-particle optics (9 atoms, 5×5×5 k-mesh, 1 k-point for the optics, 21 empty bands): 85 s on 4 vCPUs (Intel Xeon).", "Together these used 24 vCPU-minutes."]}}